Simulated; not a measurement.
{"material": "A free film of antipolar orthorhombic (Pbca) Hf0.5Zr0.5O2 with (001) faces, 5 layers of cations thick, at its crystal's own lattice, bare", "series": ["A free film of Hf0.5Zr0.5O2 with faces that come from the fluorite cube's {100}, 5 layers of cations thick, at its crystal's own lattice, bare. What changes is the phase and its face.", "A free film of antipolar orthorhombic (Pbca) Hf0.5Zr0.5O2 with (001) faces, at its crystal's own lattice, bare. What changes is the thickness.", "A free film of a compound in the phase antipolar orthorhombic (Pbca) with (001) faces, 5 layers of cations thick, at its crystal's own lattice, bare. What changes is the compound."], "method": "Plane-wave PAW DFT in VASP 6.6.1, with static nuclei and a 600 eV cutoff, on a neutral periodic film of Hf10Zr10O40 with 14 Å of vacuum and a dipole correction. It was cut from the crystal's r²SCAN+rVV10 structure (indexed on a cell of 10.024, 5.238 and 5.063 Å at 90.0°, 90.0° and 90.0°), with a face of 5.238 × 10.024 Å at 90.0°. Hf and Zr fill alternate planes, which cross the film. Energies are on a 2×1 k-mesh that is shifted off Γ. Levels are on a 2×2 one with Γ, which can miss a band's edge, and so are HSE06's energies, as differences from r²SCAN+rVV10's. One-shot HSE06 is HSE06's energy and levels on r²SCAN+rVV10's orbitals, without self-consistency. There is no vibrational energy, substrate or electrode. The learned potential PET-MAD, with an electrostatic term of ours, relaxed 1821 arrangements of a face on 5 cuts of the crystal, with the inside held, and then 85 whole films. It also relaxed 13 starts made from the forms that like films take at another thickness or strain, in a smaller cell or in a like compound, or from its own with Hf and Zr exchanged. With steps from PET-MAD, r²SCAN+rVV10 relaxed 7 structures, and this is the lowest that keeps the phase. The others ended +0.10, +0.31, +0.58, +0.67, +0.89 and -1.18 eV from it. No larger cell was searched, and no other phase unless this film or a like one fell into it. Every atom was free, with no symmetry. The other functionals' values are single points on that structure and on its crystal's. By our own marks, a film keeps its phase if at most a twentieth of its middle layers' bonds break, as few are new, and as vectors they lie within 0.35 Å of the crystal's on average. A bond that moves by over 1.2 Å counts as broken.", "known_errors": ["r²SCAN+rVV10's bare surface energies, as means over Wulff shapes, against 17 measured on oxides, nearly all by calorimetry on powders: 28% off on average (our mark is 25%), and 7 are too large in size; the changes between them are 79% off (mark 50%), and 37 of 49 go the right way. This missed our marks. The measurements disagree too: monoclinic ZrO2 has 3.45 J/m² by its heat of solution (Radha et al., 2009), and 1.93 by that of adsorbing water (Drazin and Castro, 2015).", "r²SCAN+rVV10's shifts of the outer atoms, against 18 from diffraction on TiO2, Al2O3, MgO and ZnO: 64% off on average (our mark is 40%), and 12 are too large in size; 16 of 18 have the right sign. This missed our marks.", "The crystals' ionisation energies in HSE06, one-shot or self-consistent, against 9 from photoemission on oxides and GaN: 7% off on average (our mark is 10%), and 3 are too large in size; the changes between them are 71% off (mark 50%), and 24 of 27 go the right way. This missed our marks.", "A search with twice the effort, from another seed, found a lower form, by over 0.02 J/m², in 0 of 40 bare films that keep their phase. The largest gain was 0.00 J/m², or 0% of their mean surface energy.", "The records give the forms so found, but a film with no such start may have missed as much.", "In PBEsol, Quantum ESPRESSO's energies for each area differ from VASP's by 1.1% on average, in 82 of our bare films.", "On average over the 306 of our bare Hf0.5Zr0.5O2 films that had both, one-shot HSE06 differs from self-consistent HSE06 by 0.2% in the energy for each area, +0.05 eV (+0.6%) in the ionisation energy and +0.13 eV (+2.4%) in the gap."], "doubts": ["It was cut through a plane of cations, which left at least one face grooved or stepped, with its outer plane only partly filled. Its layers here are equal groups of cations in order of their heights as cut, and one may span two planes.", "Some of these results are doubtful; see the notes after them."], "thickness_at_the_crystal's_density_nm": 1.27, "r²SCAN+rVV10_phase": "Of the 72 bonds that its middle has as cut, it has broken 0, and it has made 0 new. As vectors they lie 0.09 Å from the crystal's. The coordination there is 6.7. So it keeps its phase. It is only metastable, as another film that was found lies 1.18 eV a cell (59 meV per cation) lower in r²SCAN+rVV10, at the same lattice. Of the 56 bonds that that one's middle has as cut, it has broken 12, and it has made 4 new. As vectors they lie 0.62 Å from the crystal's. The coordination there is 6.6. So it has left its phase, as it was cut. Of the compound's crystals that we calculated, each turned and strained to fit, the nearest to its middle is monoclinic (P2₁/c), with the atoms a root-mean-square 0.26 Å off, and the next is non-polar orthorhombic (Pbcn), at 0.32 Å. That is no close fit.", "energies": {"about": "The film's energy over that of its crystal, for the area of its two faces, so it's their mean.", "surface_energy_J_per_m2": {"r²SCAN+rVV10": 2.086, "r²SCAN": 1.813, "PBEsol": 1.667, "LDA": 1.914, "one-shot HSE06": 1.662, "spread_as_percent_of_the_main_value": 20}, "the_compound's_usual_phase": "monoclinic (P2₁/c)", "the_film's_energy_over_that_phase's_crystal_meV_per_cation": {"r²SCAN+rVV10": 705.6, "r²SCAN": 635.4, "PBEsol": 587.5, "LDA": 654.6, "one-shot HSE06": 599.8}, "its_own_crystal's_part_of_that_meV_per_cation": {"r²SCAN+rVV10": 22.0, "r²SCAN": 41.3, "PBEsol": 41.1, "LDA": 27.2, "one-shot HSE06": 55.1}}, "r²SCAN+rVV10_stress": {"about": "The film's stress beyond its crystal's, as the mean of its two faces. It's positive where a face would shrink, and x is along the cell's first axis.", "surface_stress_N_per_m": {"xx": -1.08, "yy": 1.35, "xy": -0.01}}, "levels_eV": {"the_top's_vacuum_over_the_bottom's": {"r²SCAN+rVV10": 0.0, "r²SCAN": 0.0, "PBEsol": 0.0, "LDA": 0.0}, "about_the_edges": "Against the vacuum beside each face. The film's own edges are its last filled and first empty levels, wherever in the film they lie. The crystal's edges are those of the bulk, placed by the mean potential at the middle layers' cations, so they leave out surface states and confinement.", "the_film's_own_edges": {"r²SCAN+rVV10": {"top": {"ionisation_energy": 7.09, "electron_affinity": 3.25}, "bottom": {"ionisation_energy": 7.09, "electron_affinity": 3.25}, "gap": 3.85}, "one-shot HSE06": {"top": {"ionisation_energy": 7.85, "electron_affinity": 2.83}, "bottom": {"ionisation_energy": 7.85, "electron_affinity": 2.83}, "gap": 5.02}}, "the_crystal's_edges": {"r²SCAN+rVV10": {"top": {"ionisation_energy": 7.75, "electron_affinity": 3.2}, "bottom": {"ionisation_energy": 7.75, "electron_affinity": 3.2}, "gap": 4.55}, "one-shot HSE06": {"top": {"ionisation_energy": 8.51, "electron_affinity": 2.72}, "bottom": {"ionisation_energy": 8.5, "electron_affinity": 2.72}, "gap": 5.78}}}, "r²SCAN+rVV10_structure": {"about": "Coordinations are Hoppe's effective ones, with their weighted bond lengths. An anion's charge is Bader's, with its hydrogens'. A face's anions are those down to 1.2 Å under its outer layer of cations.", "space_group_within_0.05_A": "P2_1", "its_cut_leaves_two_like_faces": true, "the_crystal": {"coordination": 6.9, "bond_A": 2.141, "bader_charge_e": 2.67, "anions": ["8 O on 3 cations at 2.11 Å, -1.33 e", "8 O on 4 cations at 2.18 Å, -1.34 e"]}, "layers_of_cations_from_the_top": {"coordination": [5.6, 6.7, 6.7, 6.7, 5.6], "bond_A": [2.086, 2.137, 2.141, 2.137, 2.086], "bader_charge_e": [2.59, 2.65, 2.66, 2.65, 2.59]}, "each_face's_anions_and_any_foreign_ones_inside": {"top": ["2 O on 2 cations at 1.98 Å, -1.22 e", "4 O on 3 cations at 2.12 Å, -1.30 e", "2 O on 4 cations at 2.19 Å, -1.34 e"], "bottom": ["2 O on 2 cations at 1.98 Å, -1.22 e", "4 O on 3 cations at 2.12 Å, -1.30 e", "2 O on 4 cations at 2.19 Å, -1.34 e"]}, "cell_A": [[5.238, 0.0, 0.0], [0.0, 10.024, 0.0], [0.0, 0.0, 27.8]], "fractional_positions": {"O": "0.2190 0.7061 0.7489; 0.7143 0.7927 0.7486; 0.7785 0.5032 0.6852; 0.2741 0.9994 0.6846; 0.2975 0.4893 0.6816; 0.7956 0.0153 0.6811; 0.8096 0.7541 0.6600; 0.3099 0.7449 0.6598; 0.8937 0.2912 0.6183; 0.3909 0.2072 0.6170; 0.7397 0.5237 0.5919; 0.2405 0.9779 0.5909; 0.2668 0.4755 0.5904; 0.7671 0.0261 0.5895; 0.1228 0.7049 0.5677; 0.6216 0.7935 0.5656; 0.6249 0.2901 0.5256; 0.1286 0.2091 0.5239; 0.7618 0.5246 0.5010; 0.2612 0.9781 0.5001; 0.2390 0.4781 0.4999; 0.7384 0.0246 0.4990; 0.3716 0.7091 0.4761; 0.8752 0.7901 0.4745; 0.8785 0.2935 0.4344; 0.3774 0.2049 0.4323; 0.7331 0.5261 0.4105; 0.2334 0.9755 0.4096; 0.2596 0.4779 0.4091; 0.7605 0.0237 0.4081; 0.1093 0.7072 0.3831; 0.6066 0.7912 0.3817; 0.1903 0.2449 0.3402; 0.6905 0.2542 0.3400; 0.7045 0.5153 0.3189; 0.2027 0.9893 0.3184; 0.2260 0.4995 0.3155; 0.7217 0.0033 0.3148; 0.7858 0.2927 0.2514; 0.2811 0.2062 0.2511", "Zr": "0.0305 0.8462 0.7154; 0.5400 0.9123 0.6399; 0.5424 0.3889 0.6369; 0.9688 0.3841 0.5461; 0.9661 0.8767 0.5441; 0.5341 0.3767 0.4559; 0.5314 0.8841 0.4539; 0.9578 0.8890 0.3631; 0.9602 0.4123 0.3601; 0.4697 0.3463 0.2847", "Hf": "0.5302 0.6526 0.7122; 0.0398 0.5908 0.6392; 0.0420 0.1090 0.6357; 0.4676 0.1135 0.5460; 0.4655 0.6189 0.5444; 0.0346 0.1190 0.4556; 0.0325 0.6135 0.4540; 0.4581 0.6091 0.3643; 0.4604 0.0908 0.3608; 0.9699 0.1527 0.2878"}}, "notes_on_the_results": {"doubts": ["Any faces with which it leaves its phase are passed over, so its faces needn't be those that it has at other thicknesses.", "No barrier towards the lower film was calculated, so this one may only rest on a shoulder on the way there."]}, "run_times": ["a crystal's r²SCAN+rVV10 relaxation in VASP, with steps from PET-MAD, 6 runs (12 to 24 atoms): 246 to 776 s each on 16 vCPUs (AMD EPYC, Intel Xeon).", "a search of the faces with the learned potential PET-MAD, 6 runs (60 atoms): 156 to 469 s each on 16 vCPUs (AMD EPYC, Intel Xeon).", "a film's r²SCAN+rVV10 relaxation in VASP, with steps from PET-MAD, 7 runs (60 atoms): 517 to 1,340 s each on 16 vCPUs (AMD EPYC, Intel Xeon).", "relaxations with the learned potential PET-MAD, 4 runs (60 atoms): 42 to 60 s each on 8 vCPUs (AMD EPYC, Intel Xeon).", "a film's single points in VASP, in r²SCAN+rVV10, r²SCAN, PBEsol and the LDA, with Bader's charges by critic2 (60 atoms): 1,016 s on 16 vCPUs (Intel Xeon).", "a film's one-shot HSE06 single point in VASP, after one in r²SCAN+rVV10 (60 atoms): 838 s on 32 vCPUs (Intel Xeon).", "a crystal's single points in VASP, in r²SCAN+rVV10, r²SCAN, PBEsol and the LDA, with Bader's charges by critic2 (24 atoms): 455 s on 8 vCPUs (AMD EPYC).", "a crystal's one-shot HSE06 single point in VASP, after one in r²SCAN+rVV10, 2 runs (24 atoms): 251 to 337 s each on 16 vCPUs (AMD EPYC).", "a crystal's single points in VASP, in r²SCAN+rVV10, r²SCAN, PBEsol and the LDA, with Bader's charges by critic2, 2 runs (12 to 24 atoms): 322 to 362 s each on 16 vCPUs (AMD EPYC).", "a crystal's one-shot HSE06 single point in VASP, after one in r²SCAN+rVV10 (12 atoms): 210 s on 8 vCPUs (AMD EPYC)."]}